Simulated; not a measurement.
{"formula": "La4CuMn3O12", "space_group": "P-1", "property": "Bader charges", "method": {"name": "r²SCAN+U (U = 3 eV on Cu and 1.7 eV on Mn), with Bader's analysis of the density", "program": "our DFT code", "known_error": "In our tests on over 100 crystals, our DFT code's and VASP's mean charges of an element differed by 0.01 e in the median, and by about 0.3 e at most, in perchlorates, where our DFT code's match a calculation with all the electrons."}, "notes": ["Sites are numbered by element in the order of the structure's list, and are given only where an element's atoms differ by 0.05 e or more.", "A Bader charge is not an oxidation state: in a salt it's usually smaller, and in an alloy it also counts how the atoms share the space.", "Our own script averages the atoms' charges, and gives any maximum of the density on a bond between two like atoms of a non-metal or metalloid to those atoms.", "Electrons between the atoms, as in an electride, count as an atom's unless the density has a maximum there.", "The remaining notes are on the crystal's structure and ground state.", "r²SCAN+U can choose the wrong magnetic order, or give one to a crystal that really has none."], "caution": "The crystal's structure or ground state is in some doubt; see the notes after the results.", "structure": {"cell": {"a": 5.551, "b": 5.591, "c": 7.732, "alpha": 90.21, "beta": 89.9, "gamma": 91.55}, "sites": [["La", "2i", 0.0088, 0.4616, 0.2463], ["La", "2i", 0.497, 0.968, 0.2464], ["Cu", "1a", 0, 0, 0], ["Mn", "1b", 0, 0, 0.5], ["Mn", "1e", 0.5, 0.5, 0], ["Mn", "1h", 0.5, 0.5, 0.5], ["O", "2i", 0.0695, 0.9896, 0.7479], ["O", "2i", 0.2333, 0.6968, 0.0387], ["O", "2i", 0.235, 0.71, 0.4631], ["O", "2i", 0.2735, 0.2154, 0.4614], ["O", "2i", 0.2976, 0.2215, 0.0393], ["O", "2i", 0.4245, 0.4873, 0.7552]], "relaxed_in": "r²SCAN+U (U = 3 eV on Cu and 1.7 eV on Mn)", "starting_structure": "a guess, made by putting other elements into another crystal's structure, and relaxing or resizing it with learned potentials"}, "values": {"mean_charges_e": {"La": 2.16, "Cu": 1.2, "Mn": 1.86, "O": -1.28}, "charges_of_unlike_sites_e": {"Mn1": 1.81, "Mn2": 1.94, "Mn3": 1.83}, "mean_basin_volumes_Å3": {"La": 17.4, "Cu": 8.5, "Mn": 7.1, "O": 11.7}}, "ground_state": {"method": "r²SCAN+U", "program": "our DFT code", "energy_above_hull_meV_per_atom": 0, "magnetic_order": "ferrimagnetic", "kind_of_order_is_decided_in_this_method": false}, "notes_on_the_results": {"notes": ["The remaining notes are on the crystal's structure and ground state.", "The crystal comes out as a metal with its U, which suits insulators: a U favours moments, and an order of charges or orbitals that would open a gap can be missed."]}, "run_times": {"this_property": ["Our DFT code, r²SCAN+U single point with Bader charges (20 atoms, 378 k-points, spin-polarised): 2.8 min on 16 vCPUs (AMD EPYC)."]}}